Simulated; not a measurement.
{"material": "amorphous Al₆₉Zr₁₆Ti₁₀Hf₅ oxide", "nominal_atomic_percent": {"Al": 25.99, "Hf": 1.88, "O": 62.34, "Ti": 3.77, "Zr": 6.03}, "how_its_cells_were_made": "The learned potential PET-MAD-S 1.6 cooled 6 melts of about 100 atoms (starting temperature 3100 to 3300 K) at 67 to 73 K/ps, with its pressure corrected to DFT's, to 45% of their starting temperature, and then to 300 K in a few ps. VASP, in r²SCAN+rVV10 without spin, then relaxed each glass's atoms and volume at 0 K. Springs kept the hot anions from pairing. So fast a quench leaves more disorder than a real glass has, and the composition may really crystallise or unmix.", "cell": "Number 6 of 6. One cell's values scatter about the glass's.", "atoms_in_the_cell": {"Al": 26, "Hf": 1, "O": 61, "Ti": 4, "Zr": 6}, "structure": {"method": "A learned potential's quench, last relaxed in r²SCAN+rVV10 by our DFT code.", "cubic_cell_side_angstrom": 10.306, "positions_angstrom": {"Al": [[2.44, 7.74, 1.66], [1.04, 3.1, 8.14], [9.76, 9.38, 1.02], [10.25, 9.83, 5.89], [3.32, 4.04, 7.23], [9.35, 4.33, 4.59], [10.13, 1.97, 2.69], [4.48, 1.48, 3.83], [2.41, 2.29, 0.7], [9.69, 8.12, 8.64], [0.9, 9.47, 3.45], [6.89, 5.83, 4.5], [1.72, 0.3, 8.79], [4.18, 8.13, 9.29], [1.67, 7.45, 7.26], [3.8, 5.76, 4.33], [2.57, 1.17, 5.79], [3.46, 5.19, 1.56], [9.63, 3.46, 10.19], [1.98, 3.28, 3.64], [0.12, 6.83, 4.92], [1.22, 5.56, 9.66], [7.61, 1.72, 0.83], [7.28, 9.77, 6.68], [3.99, 8.9, 4.11], [6.45, 3.68, 3.09]], "Hf": [[7.19, 6.82, 9.77]], "O": [[1.54, 2.4, 2.2], [2.16, 4.66, 8.43], [5.75, 1.61, 10.02], [4.23, 7.4, 4.97], [8.46, 6.78, 8.13], [2.8, 4.75, 3.24], [2.92, 0.96, 9.95], [0.37, 9.7, 9.63], [8.35, 2.33, 9.39], [6.37, 1.0, 6.97], [7.1, 10.01, 4.78], [2.15, 2.77, 6.77], [7.86, 4.56, 3.69], [1.63, 6.69, 5.72], [1.2, 0.34, 4.98], [0.3, 3.23, 4.12], [10.17, 5.87, 3.47], [0.47, 8.81, 7.2], [7.03, 4.82, 9.13], [6.85, 7.33, 3.62], [10.13, 8.56, 4.61], [9.31, 5.71, 5.76], [9.13, 2.68, 1.42], [7.49, 6.13, 1.36], [6.1, 8.15, 0.71], [5.04, 9.65, 9.14], [8.83, 0.48, 6.29], [10.04, 5.18, 0.37], [6.62, 5.65, 6.2], [3.4, 8.62, 0.48], [0.44, 1.34, 8.07], [2.5, 8.83, 3.19], [5.12, 5.51, 0.87], [8.37, 3.3, 5.91], [3.92, 5.12, 6.03], [8.62, 0.27, 0.3], [5.34, 6.86, 8.86], [3.16, 2.39, 4.55], [8.62, 8.64, 2.34], [2.25, 6.13, 0.68], [3.59, 3.61, 0.71], [2.94, 0.39, 7.42], [1.05, 2.9, 9.98], [5.45, 5.11, 3.63], [0.16, 0.24, 2.29], [8.3, 9.41, 8.22], [4.03, 0.15, 4.94], [0.66, 8.08, 1.73], [6.58, 3.18, 1.43], [3.82, 6.78, 2.52], [4.05, 1.19, 2.16], [5.2, 8.98, 2.8], [4.58, 3.21, 8.21], [9.87, 4.09, 8.32], [6.02, 2.32, 4.15], [6.23, 8.42, 6.69], [3.29, 7.8, 7.8], [8.67, 1.64, 3.75], [0.79, 6.95, 8.71], [9.01, 7.86, 0.01], [6.75, 0.45, 1.91]], "Ti": [[7.71, 1.69, 5.17], [9.12, 0.67, 8.88], [7.14, 9.34, 3.11], [5.73, 6.98, 2.07]], "Zr": [[4.82, 1.08, 8.19], [5.07, 6.92, 6.8], [9.42, 6.6, 1.76], [5.48, 3.75, 10.09], [8.24, 4.88, 7.4], [4.93, 10.21, 0.93]]}}, "density": {"method": "The volume that VASP's r²SCAN+rVV10 gave after the learned potential's quench.", "known_error": "It was 4% from the measured density (root mean square) in 45 oxide glasses and dense films.", "g_per_cm3": 3.94}, "thermal_conductivity": {"method": "Calculated by the harmonic theory of Allen and Feldman, in r²SCAN+rVV10 without spin, by our plane-wave PAW DFT code. That relaxed the cell's atoms again at its volume, to 0.003 eV/Å, and found its force constants by perturbation theory, at 500 eV and Γ. They were interpolated to 4×4×4 wavevectors, with the long-ranged forces of the Born charges. A mode's diffusivity sums its couplings to the others by the heat flux, and we gave that sum's delta function a Gaussian's standard deviation of 1.4 meV, which is four spacings of the lower half of the modes. The modes have Bose–Einstein statistics, and the structure is frozen at every temperature. Anharmonicity, the long free paths of sound waves, any electrons' heat and a film's interfaces are left out.", "known_error": "It usually reads low, and it failed its check on films. For about 55 bulk oxide glasses at room temperature, it gave a median 0.8 of the measured value, and 0.65 to 1.1 for eight in ten. About a quarter of those were measured as diffusivities, which we multiplied by our own heat capacities. For 19 oxide and nitride films the median was 0.8 too, but that range was 0.5 to 1.6, and it predicted the changes between one laboratory's films no better than assuming none. In–Zn and In–Ga–Zn oxides read 0.45 to 0.75, and no oxide of Hf or Zr could be checked. Other temperatures are nearly unchecked, and the cold values can be much lower still, as Si₃N₄'s was at 100 K.", "at_300_k_w_per_m_k": 1.24, "along_x_y_and_z_at_300_k_w_per_m_k": [1.22, 1.23, 1.27], "by_temperature_w_per_m_k": {"100 K": 0.497, "150 K": 0.766, "200 K": 0.974, "250 K": 1.13, "300 K": 1.24, "400 K": 1.39, "500 K": 1.47, "600 K": 1.52}}, "dielectric_response": {"method": "Perturbation theory in r²SCAN+rVV10 by our DFT code, on a shifted 2×2×2 mesh, with the ions' part from the harmonic modes at Γ. One soft mode can dominate that part in a cell.", "known_error": "These weren't themselves checked against measurements. In 356 oxide cells both constants were a median 2% above those of a method in VASP, whose static constant erred by about 25% against measured oxides. That one was 1.6 to 1.8 times too high for five of nine films with much La or Zr, and only 0.4 to 0.6 of the four highest measured constants, those of Nb₂O₅, SrTa₂O₆, LaLuO₃ and a bismuth borate.", "electronic_dielectric_constant": 3.47, "static_dielectric_constant": 12.8, "mean_born_charges_e": {"Al": 2.91, "Hf": 4.48, "O": -2.07, "Ti": 4.22, "Zr": 4.85}}, "run_times": ["r²SCAN+rVV10 relaxation, perturbation theory with a field and Allen–Feldman sums in our DFT code (98 atoms): 391 s on 16 vCPUs (AMD EPYC)."]}